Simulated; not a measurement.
{"formula": "CsRb2Mg2Cl7", "space_group": "I4/mmm", "property": "effective masses", "method": {"name": "r²SCAN+rVV10 without spin–orbit coupling or phonons, as the bare bands' conductivity masses, averaged over each edge's carriers at 300 K", "program": "The DFT code and BoltzTraP2 26.3.1", "known_error": "We have no test on bands as narrow as its holes', whose masses depend strongly on the functional, and whose real carriers often hop as small polarons, while in our tests the electrons' masses of 12 semiconductors were 8% off HSE06's."}, "notes": ["A carrier's mass is the harmonic mean over directions.", "The distance to the next band is the least at one k-point, among the states within 0.1 eV of the edge.", "Coordinates of k are in the reciprocal axes of the conventional cell.", "The remaining notes are on the crystal's structure and ground state.", "The gap of a halide in r²SCAN+rVV10 is typically 25 to 35% too narrow, by our tests."], "structure": {"cell": {"a": 4.997, "c": 26.132}, "sites": [["Cs", "2a", 0, 0, 0], ["Rb", "4e", 0, 0, 0.1833], ["Mg", "4e", 0, 0, 0.4016], ["Cl", "2b", 0, 0, 0.5], ["Cl", "4e", 0, 0, 0.3071], ["Cl", "8g", 0, 0.5, 0.0967]], "relaxed_in": "r²SCAN+rVV10", "starting_structure": "a calculated one from the Alexandria database"}, "values": {"electron_mass_mₑ": 0.45, "electron_masses_by_direction_mₑ": {"in the ab plane": 0.4, "along c": 0.58}, "electron_density_of_states_mass_mₑ": 0.44, "effective_density_of_conduction_states_at_300_K_per_cm3": 7.4e+18, "conduction_bottom_at": "Γ", "distance_to_the_next_conduction_band_eV": 0.61, "hole_mass_mₑ": 4.9, "hole_masses_by_direction_mₑ": {"in the ab plane": 4.1, "along c": 7.7}, "hole_density_of_states_mass_mₑ": 7.0, "effective_density_of_valence_states_at_300_K_per_cm3": 4.7e+20, "valence_top_at": "zone-boundary point k = (0.5, 0.5, 0)", "distance_to_the_next_valence_band_eV": 0.0}, "ground_state": {"method": "r²SCAN+rVV10", "program": "dft", "energy_above_hull_meV_per_atom": 5, "magnetic_order": "none"}, "run_times": {"this_property": ["r²SCAN+rVV10 single point with band energies, 2 runs (12 atoms, 49 k-points): 8 s (bands at 30 k-points) and 13 s (bands at 11 k-points) on 4 vCPUs.", "r²SCAN+rVV10 single point with band energies, 4 runs (12 atoms, 49 k-points): from 14 s (bands at 320 k-points) to 30 s (bands at 190 k-points) on 16 vCPUs, summing to 90 s.", "BoltzTraP2, band interpolation and Boltzmann transport (12 atoms, 7 bands, 330 irreducible k-points): 14 s on 4 vCPUs (AMD EPYC).", "Together these used 26 vCPU-minutes."]}}